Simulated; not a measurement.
{"formula": "CsCdRhBr6", "space_group": "P312", "property": "effective masses", "method": {"name": "r²SCAN+rVV10 without spin–orbit coupling or phonons, as the bare bands' conductivity masses, averaged over each edge's carriers at 300 K", "program": "The DFT code and BoltzTraP2 26.3.1"}, "notes": ["A carrier's mass is the harmonic mean over directions.", "The distance to the next band is the least at one k-point, among the states within 0.1 eV of the edge.", "Coordinates of k are in the reciprocal axes of the conventional cell.", "The remaining notes are on the crystal's structure and ground state.", "In our tests on compounds of Rh, Ir, Pd, Pt or Au with oxygen or a halogen, the gap in r²SCAN+rVV10 was typically 30 to 50% narrower than HSE06's, which may itself be too wide."], "caution": "Some of these results are doubtful; see the notes after them.", "values": {"electron_mass_mₑ": 6.0, "electron_density_of_states_mass_mₑ": 12, "effective_density_of_conduction_states_at_300_K_per_cm3": 1e+21, "conduction_bottom_at": "near k = (0.67, −0.33, 0.1)", "distance_to_the_next_conduction_band_eV": 0.02, "hole_mass_mₑ": 9.1, "hole_masses_by_direction_mₑ": {"in the ab plane": 7.7, "along c": 14}, "hole_density_of_states_mass_mₑ": 11, "effective_density_of_valence_states_at_300_K_per_cm3": 9.7e+20, "valence_top_at": "M", "distance_to_the_next_valence_band_eV": 0.0}, "structure": {"cell": {"a": 6.788, "c": 8.079}, "sites": [["Cs", "1a", 0, 0, 0], ["Cd", "1d", "1/3", "2/3", 0.5], ["Rh", "1f", "2/3", "1/3", 0.5], ["Br", "6l", 0.3749, 0.0304, 0.6811]], "relaxed_in": "r²SCAN+rVV10", "starting_structure": "a calculated one from the Alexandria database"}, "ground_state": {"method": "r²SCAN+rVV10", "program": "dft", "energy_above_hull_meV_per_atom": 64, "magnetic_order": "none"}, "notes_on_the_results": {"on_the_method": {"known_error": "We have no test on bands as narrow as its electrons' and holes', whose masses depend strongly on the functional, and whose real carriers often hop as small polarons."}}, "run_times": {"this_property": ["r²SCAN+rVV10 single point with band energies (9 atoms, 48 k-points, bands at 27 k-points): 22 s on 4 vCPUs (Intel Xeon).", "r²SCAN+rVV10 single point with band energies, 4 runs (9 atoms, 48 k-points): from 8 s (bands at 83 k-points) to 19 s (bands at 320 k-points) on 16 vCPUs, summing to 58 s.", "BoltzTraP2, band interpolation and Boltzmann transport (9 atoms, 6 bands, 243 irreducible k-points): 4 s on 4 vCPUs (AMD EPYC).", "Together these used 17 vCPU-minutes."]}}